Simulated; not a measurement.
{"formula": "Al2CS", "space_group": "P-4m2", "property": "self-trapping of a carrier as a small polaron", "of": {"carrier": "hole"}, "method": {"name": "r²SCAN supercell at one k-point, searched from several distortions in PBEsol, with the carrier's self-interaction avoided by taking its energy from an orbital of the distorted, neutral cell and its forces from a run with a twentieth of it, and corrected for the cell's size", "program": "VASP 6.6.1, with our DFT code for the permittivities, and pydefect 0.10.1 for the correction", "known_error": "In 34 cases in oxides and halides, of which only three were free holes, it agreed with measurement on whether a carrier traps itself."}, "notes": ["A starting distortion around a single atom was calculated for C and S, and for no other element."], "caution": "The crystal's structure or ground state is in some doubt; see the notes after the results.", "values": {"trapping_energy_eV": 0.0}, "structure": {"cell": {"a": 3.443, "c": 5.131}, "sites": [["Al", "2g", 0, 0.5, 0.1885], ["C", "1a", 0, 0, 0], ["S", "1c", 0.5, 0.5, 0.5]], "relaxed_in": "r²SCAN", "starting_structure": "a calculated one from the Open Quantum Materials Database"}, "ground_state": {"method": "r²SCAN", "program": "our DFT code", "energy_above_hull_meV_per_atom": 48, "magnetic_order": "none"}, "notes_on_the_results": {"notes": ["The supercell has 64 atoms, and its images lie 10.3 Å apart. In that cell, at one mean-value k-point, away from Γ, VASP relaxed three starting distortions with PBEsol, and then with r²SCAN the lowest that stayed localised and the likeliest that didn't. In r²SCAN, at that k-point, the undistorted cell's highest filled orbital is 55% on C, 35% on S and 10% on Al, counting only what lies within spheres about the atoms.", "No self-trapped hole was found. Held on a single C (one with 4 Al neighbours), it costs 0.19 eV more than a free hole at the valence-band top, and is on the verge of spreading out. So the trapping energy is given as 0. A large polaron, wider than the cell, isn't ruled out.", "The remaining notes are on the crystal's structure and ground state.", "The crystal lies 48 meV per atom above another structure of this formula, one from OQMD in space group I-42d.", "At its size, the gap in r²SCAN is typically 20 to 40% too narrow, by our tests, and can be under half the real one."]}, "run_times": {"this_property": ["Our DFT code, r²SCAN single point (4 atoms, 150 k-points): 5 s on 4 vCPUs (Intel Xeon).", "Our DFT code, r²SCAN DFPT Γ-point phonons, permittivity and Born charges with their ground state (4 atoms, 256 k-points, further k-points of its own for the field's response): 20 s on 4 vCPUs (AMD EPYC).", "pydefect, finite-size charge corrections, 3 runs: 2 to 3 s each on 4 vCPUs, summing to 8 s."]}}